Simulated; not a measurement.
{"material": "amorphous SiO₂/largely crystalline HfO₂ with an oxide layer of V, at 3.6×10¹⁴ cations/cm²", "family": "thinner and thicker dipole layers between amorphous silica and largely crystalline hafnia", "design": {"dopant": "V", "codopant": null, "share": 50, "cations": 4}, "added_cations_1e14_per_cm2": {"V": 3.63}, "method": "Learned potentials made this structure. NEP89 quenched the two films, and PET-MAD relaxed them, and then, with every mass set to 25 u, melted the middle of the stack at 5000 K, held it at 3200 K for 4.5 ps, cooled it to 1400 K in 9 ps and then to 100 K, and relaxed it. r²SCAN at 500 eV (PAW, Γ point, dipole correction) then relaxed it for up to 12 steps, towards 0.12 eV/Å. Atoms tagged 0 stayed where the potentials put them, and those tagged 2 moved as one body. The undoped stacks' and crystalline oxides' values were calculated beforehand in the DFT code, with the same PAW files. A threshold shift is the vacuum step of a blank, which is the same stack with a layer of HfO₂, less this stack's. The blank's layer has as many cations as this one. What HSE06 adds to the blank is taken from a blank with eight. No cell was tested for whether bonds still join the silica to the hafnia.", "check_against_measurements": "At this dose the method failed its check. With La, Al and Y, mean shifts from the blank were 0.165 V off, where predicting no shift gives 0.166, though the three came out in the measured order. From the stack with no layer, which wasn't the check's zero, they were 0.05 V off. The measured values were interpolated or scaled from other doses, and the other elements and quantities are unchecked at this one. No measured shift was compared for V.", "limits": "There is no silicon channel, gate metal or fixed charge, and the layer was put at the interface by hand. The potentials have no explicit long-range electrostatics. PET-MAD's energies favour large dipoles more than r²SCAN's do, so it probably exaggerates differences between layers. The slab's free faces can set its gap. The melt's height is fixed by an assumed volume for each oxide, which the added thickness mostly repeats.", "note": "This is one small glass. Its step scatters from glass to glass by 0.6 to 1.2 V, depending on the layer, so only the mean of many is a prediction. A state's shares are as the DFT code divides it among the atoms, and another division would give other shares.", "zero_of_the_shifts": "The blank only adds HfO₂ to HfO₂, which should shift nothing, yet its vacuum step lies 0.21 ± 0.05 V from that of the stack with no layer, for an unknown cause. So the zero of these shifts is unsure by about that much, and those from the blank were mostly more negative than the measured ones. This layer's mean shift is negative from the blank and positive from the stack with no layer, so the calculation doesn't show which way it moves a threshold.", "threshold_shift_of_all_cells_V": {"mean": -0.183, "standard_error": 0.064, "cells": 127, "mean_from_the_stack_with_no_layer": 0.032}, "r2SCAN": {"vacuum_step_hafnia_less_silica_eV": -1.022, "slab_gap_eV": 1.687, "highest_filled_state_shares": {"O": 0.95, "Si": 0.02, "Hf": 0.03, "V": 0.0}, "lowest_empty_state_shares": {"O": 0.24, "Si": 0.01, "Hf": 0.0, "V": 0.75}, "threshold_shift_V": -0.441, "largest_force_left_eV_per_angstrom": 0.066, "dopants": {"V": {"effective_coordination_number": 3.8, "oxygen_bond_angstrom": 1.71, "share_of_its_oxygens_on_Si": 0.43, "share_of_its_oxygens_on_Hf": 0.29}}, "Si_O_Si_bridges": 43, "oxygens_on_one_Si": 10, "O_O_bonds": 0}, "structure_from_the_learned_potentials": {"cell_angstrom": [10.5, 10.5, 28.0], "elements": "O Si O Si O O Si Si O Si O Si O O O O Si O O O O Si Si O O O Si O O O O O Si O O O O Si O O O O Si O O Si Si Si O O O Si O O Si O O O O O O Si Si O O O O O Si Si Si Si O O O O O Hf O Hf O Hf O O O O Hf O O O Hf O O O Hf Hf O O O O O Hf O O O Hf O O O O O Hf Hf Hf Hf Hf Hf O O Hf O O O O Hf Hf O Hf O O Hf O Hf O O O O Hf Hf Hf O O O O O O O V O V V O O O V O O O", "tags": "11000111100000111010100001100110101010001001010000001100100111111111110012121112111122121221121111122122122212211212212221221212222211112212121111111111111111", "positions_angstrom": [[0.778, 3.893, 14.321], [5.321, 0.678, 14.794], [5.775, 4.204, 5.388], [0.482, 7.724, 6.032], [7.397, 4.171, 7.398], [1.569, 4.601, 11.978], [5.724, 0.135, 10.52], [0.358, 10.215, 13.313], [6.249, 3.746, 12.102], [7.151, 4.893, 5.951], [1.87, 5.605, 8.267], [2.647, 4.184, 8.277], [4.549, 8.046, 6.289], [10.038, 4.964, 7.263], [6.669, 2.84, 9.397], [7.368, 5.431, 10.184], [6.352, 6.617, 9.738], [0.224, 9.252, 5.487], [7.474, 7.81, 9.711], [6.677, 8.81, 7.402], [3.8, 3.022, 12.511], [1.114, 0.074, 5.94], [10.056, 5.0, 5.632], [2.691, 8.866, 8.193], [0.391, 0.531, 7.308], [5.131, 3.99, 14.658], [4.528, 8.18, 11.64], [0.072, 7.45, 7.607], [1.223, 1.496, 5.159], [10.018, 5.614, 9.677], [10.2, 0.044, 11.871], [8.544, 4.627, 5.127], [2.984, 9.629, 9.608], [0.797, 4.043, 5.151], [1.276, 2.047, 11.371], [3.434, 2.932, 5.443], [6.838, 10.348, 9.408], [5.918, 7.465, 6.92], [4.088, 4.281, 7.542], [10.306, 6.548, 5.149], [0.134, 1.031, 14.279], [8.363, 1.619, 7.493], [0.286, 5.98, 8.288], [8.586, 3.408, 10.971], [2.669, 10.062, 5.993], [7.014, 2.851, 10.966], [9.507, 0.617, 8.115], [7.537, 9.067, 8.748], [5.611, 6.534, 8.213], [2.092, 7.518, 5.98], [8.942, 9.605, 8.22], [4.738, 3.371, 6.346], [5.342, 1.536, 16.175], [9.897, 1.214, 9.578], [7.131, 2.637, 7.883], [1.788, 3.089, 7.405], [9.471, 5.552, 12.118], [5.706, 2.26, 7.116], [6.842, 6.506, 5.984], [3.893, 0.262, 14.134], [4.248, 0.197, 9.754], [0.498, 0.789, 10.67], [5.292, 3.153, 13.293], [5.285, 6.878, 10.959], [5.927, 1.716, 13.713], [3.261, 8.449, 10.668], [5.588, 9.412, 11.57], [1.616, 10.393, 9.954], [3.108, 9.351, 13.981], [8.871, 5.015, 10.694], [1.808, 2.898, 5.767], [3.081, 8.616, 6.627], [4.259, 8.132, 17.597], [1.997, 9.012, 22.869], [0.603, 2.494, 16.758], [5.497, 9.01, 22.865], [7.401, 0.414, 17.342], [0.259, 6.624, 18.674], [9.21, 7.888, 18.834], [3.748, 2.613, 22.431], [1.84, 2.676, 19.057], [3.616, 1.489, 18.708], [3.956, 8.184, 13.161], [3.687, 5.146, 17.222], [3.75, 4.082, 21.04], [7.249, 4.081, 21.049], [5.083, 3.528, 16.633], [2.006, 6.57, 22.813], [6.898, 8.501, 18.056], [0.246, 4.085, 21.052], [7.246, 2.608, 22.435], [1.923, 7.804, 18.678], [5.457, 0.277, 19.142], [8.996, 6.568, 22.82], [3.751, 6.584, 18.663], [0.22, 1.359, 18.724], [9.058, 2.641, 18.621], [7.733, 5.829, 17.012], [1.993, 5.368, 19.213], [2.001, 3.761, 22.861], [7.251, 1.356, 20.849], [5.503, 9.742, 17.255], [3.755, 6.611, 20.854], [0.239, 1.359, 20.854], [5.928, 9.763, 15.29], [5.5, 5.2, 21.337], [0.244, 9.331, 21.055], [7.25, 6.609, 20.858], [1.234, 6.646, 13.433], [3.746, 9.331, 21.048], [8.995, 3.76, 22.869], [8.825, 4.228, 17.296], [1.968, 4.037, 17.613], [3.748, 7.862, 22.441], [2.04, 9.274, 17.309], [0.247, 7.864, 22.448], [8.997, 5.201, 21.344], [1.928, 0.116, 19.19], [5.498, 1.317, 22.801], [7.247, 7.861, 22.445], [3.746, 1.356, 20.849], [9.075, 0.164, 19.293], [7.249, 9.328, 21.05], [5.498, 6.567, 22.814], [8.772, 9.481, 17.668], [0.245, 2.613, 22.439], [7.022, 3.323, 17.267], [5.498, 10.444, 21.332], [0.249, 6.612, 20.863], [8.995, 9.012, 22.873], [1.995, 10.448, 21.337], [5.494, 3.759, 22.861], [7.374, 6.697, 18.723], [3.57, 0.052, 17.283], [8.996, 3.151, 15.387], [9.007, 5.346, 19.206], [1.995, 1.321, 22.805], [8.995, 10.448, 21.338], [7.056, 1.819, 18.715], [2.0, 5.201, 21.339], [0.36, 7.724, 16.628], [8.993, 1.318, 22.812], [5.195, 2.775, 18.74], [5.565, 5.822, 19.176], [0.256, 5.113, 17.249], [2.906, 3.665, 9.801], [10.173, 8.921, 13.995], [0.206, 5.454, 13.395], [6.404, 1.369, 11.304], [9.852, 7.738, 15.244], [2.442, 3.34, 11.459], [8.481, 8.397, 15.854], [2.49, 8.879, 15.384], [0.184, 10.312, 17.278], [0.018, 2.577, 15.129], [3.269, 2.669, 16.956], [9.6, 6.08, 14.697], [1.88, 9.834, 13.008]]}, "structure_after_r2SCAN": {"cell_angstrom": [10.5, 10.5, 28.0], "elements": "O Si O Si O O Si Si O Si O Si O O O O Si O O O O Si Si O O O Si O O O O O Si O O O O Si O O O O Si O O Si Si Si O O O Si O O Si O O O O O O Si Si O O O O O Si Si Si Si O O O O O Hf O Hf O Hf O O O O Hf O O O Hf O O O Hf Hf O O O O O Hf O O O Hf O O O O O Hf Hf Hf Hf Hf Hf O O Hf O O O O Hf Hf O Hf O O Hf O Hf O O O O Hf Hf Hf O O O O O O O V O V V O O O V O O O", "tags": "11000111100000111010100001100110101010001001010000001100100111111111110012121112111122121221121111122122122212211212212221221212222211112212121111111111111111", "positions_angstrom": [[0.586, 3.665, 14.258], [5.024, 0.473, 14.728], [5.775, 4.204, 5.388], [0.482, 7.724, 6.032], [7.397, 4.171, 7.398], [1.406, 4.517, 11.957], [5.708, 0.083, 10.569], [0.156, 9.94, 13.239], [6.19, 3.623, 12.135], [7.151, 4.893, 5.951], [1.87, 5.605, 8.267], [2.647, 4.184, 8.277], [4.549, 8.046, 6.289], [10.038, 4.964, 7.263], [6.669, 2.811, 9.403], [7.346, 5.391, 10.164], [6.36, 6.6, 9.728], [0.224, 9.252, 5.487], [7.492, 7.782, 9.682], [6.677, 8.81, 7.402], [3.685, 3.019, 12.473], [1.114, 0.074, 5.94], [10.056, 5.0, 5.632], [2.691, 8.866, 8.193], [0.391, 0.531, 7.308], [5.041, 3.81, 14.66], [4.506, 8.108, 11.649], [0.072, 7.45, 7.607], [1.223, 1.496, 5.159], [10.002, 5.581, 9.664], [10.084, -0.115, 11.786], [8.544, 4.627, 5.127], [2.974, 9.596, 9.626], [0.797, 4.043, 5.151], [1.226, 1.931, 11.408], [3.434, 2.932, 5.443], [6.79, 10.297, 9.423], [5.918, 7.465, 6.92], [4.088, 4.281, 7.542], [10.306, 6.548, 5.149], [-0.015, 0.757, 14.215], [8.363, 1.619, 7.493], [0.286, 5.98, 8.288], [8.566, 3.382, 10.996], [2.669, 10.062, 5.993], [7.008, 2.797, 10.98], [9.507, 0.617, 8.115], [7.537, 9.067, 8.748], [5.611, 6.534, 8.213], [2.092, 7.518, 5.98], [8.942, 9.605, 8.22], [4.738, 3.371, 6.346], [5.137, 1.336, 16.088], [9.897, 1.209, 9.573], [7.131, 2.637, 7.883], [1.788, 3.089, 7.405], [9.396, 5.569, 12.093], [5.706, 2.26, 7.116], [6.842, 6.506, 5.984], [3.569, 0.076, 14.11], [4.225, 0.172, 9.814], [0.446, 0.688, 10.677], [5.17, 3.017, 13.275], [5.306, 6.847, 10.952], [5.602, 1.49, 13.6], [3.271, 8.385, 10.64], [5.545, 9.365, 11.62], [1.581, 10.311, 9.969], [2.902, 9.102, 13.949], [8.847, 4.988, 10.676], [1.808, 2.898, 5.767], [3.081, 8.616, 6.627], [3.981, 7.881, 17.586], [1.759, 8.698, 22.796], [0.446, 2.192, 16.645], [5.259, 8.695, 22.792], [7.179, 0.088, 17.233], [0.015, 6.31, 18.627], [8.968, 7.575, 18.754], [3.51, 2.298, 22.358], [1.61, 2.366, 18.98], [3.41, 1.209, 18.64], [3.868, 8.027, 13.135], [3.444, 4.888, 17.152], [3.512, 3.768, 20.967], [7.011, 3.766, 20.976], [4.901, 3.288, 16.625], [1.768, 6.254, 22.741], [6.667, 8.181, 17.955], [0.009, 3.77, 20.98], [7.008, 2.293, 22.363], [1.659, 7.486, 18.587], [5.245, -0.038, 19.055], [8.758, 6.254, 22.748], [3.502, 6.292, 18.606], [0.003, 1.048, 18.658], [8.883, 2.333, 18.516], [7.444, 5.504, 16.941], [1.758, 5.06, 19.146], [1.763, 3.446, 22.788], [7.013, 1.041, 20.777], [5.284, 9.444, 17.174], [3.517, 6.296, 20.782], [0.002, 1.044, 20.782], [5.612, 9.538, 15.193], [5.262, 4.885, 21.264], [0.007, 9.016, 20.982], [7.012, 6.294, 20.786], [1.044, 6.459, 13.622], [3.508, 9.016, 20.976], [8.757, 3.445, 22.796], [8.593, 3.941, 17.216], [1.751, 3.747, 17.543], [3.51, 7.547, 22.369], [1.86, 8.989, 17.259], [0.009, 7.549, 22.376], [8.759, 4.886, 21.272], [1.722, -0.202, 19.113], [5.26, 1.002, 22.728], [7.009, 7.546, 22.372], [3.508, 1.041, 20.776], [8.807, -0.133, 19.205], [7.011, 9.013, 20.978], [5.261, 6.252, 22.742], [8.564, 9.163, 17.581], [0.008, 2.298, 22.366], [6.835, 2.988, 17.226], [5.26, 10.13, 21.259], [0.011, 6.296, 20.79], [8.757, 8.697, 22.8], [1.758, 10.133, 21.265], [5.257, 3.444, 22.789], [7.127, 6.39, 18.651], [3.362, -0.202, 17.19], [8.81, 2.841, 15.318], [8.756, 5.032, 19.12], [1.757, 1.006, 22.733], [8.758, 10.133, 21.266], [6.878, 1.473, 18.64], [1.762, 4.886, 21.266], [0.067, 7.476, 16.528], [8.755, 1.003, 22.739], [5.012, 2.466, 18.699], [5.319, 5.516, 19.094], [0.03, 4.826, 17.179], [2.83, 3.632, 9.8], [9.878, 8.682, 13.881], [0.03, 5.266, 13.428], [6.482, 1.291, 11.31], [9.587, 7.476, 15.144], [2.321, 3.285, 11.442], [8.2, 8.111, 15.748], [2.3, 8.576, 15.337], [-0.033, 10.023, 17.221], [-0.155, 2.307, 15.043], [3.088, 2.41, 16.924], [9.34, 5.772, 14.681], [1.661, 9.483, 12.954]]}, "run_times": ["melt and quench of 2 cells with the learned potential PET-MAD, 64 runs (158 atoms): 4,164 to 5,514 s each on 4 vCPUs (AMD EPYC).", "r²SCAN relaxation, 128 runs (158 atoms): 107 to 878 s each on 16 vCPUs (AMD EPYC, Intel Xeon).", "HSE06 single point, 4 runs (158 atoms): 490 to 1,251 s each on 16 vCPUs (AMD EPYC, Intel Xeon)."]}